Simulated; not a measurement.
{"formula": "Ce(SO4)2·4H2O", "space_group": "Fddd", "property": "Seebeck coefficient against doping and temperature", "of": {"carriers": "holes"}, "method": {"name": "Boltzmann equation at a constant relaxation time, on r²SCAN's bands with spin–orbit coupling and without rVV10", "program": "The DFT code and BoltzTraP2 26.3.1", "known_error": "In our only tests with gaps over 1 eV in r²SCAN, on three oxides and TiCoSb, whose gaps reach 2.2 eV, it fell short of all 14 measured coefficients, typically by a third. Our checks add no k-points between the lines that a note describes, so a value can occasionally be off by several times what they show, above all where many bands cross near an edge, as in a supercell."}, "notes": ["Each mass is that of one parabolic band with as many holes and the same conductivity or Seebeck coefficient. Those are of the holes alone, and count the undoped crystal's own among them.", "The values without an axis are for grains of all orientations side by side.", "While one sign of carrier conducts, the coefficient depends on how the relaxation time changes with energy, and not on its length. The second set of values has scattering in proportion to the density of states, which in doped crystals missed measurements by more, nearly always falling short, and sometimes had the wrong sign.", "The highest power factor is sought among the dopings of 10¹⁷ to 10²¹ per cm³ that give the coefficient the carriers' own sign, and leave the Fermi level within 0.5 eV of the gap.", "Doping only moves the Fermi level in the static crystal's bands, which is crude at 10²¹ per cm³. Phonon drag and polarons are left out, and whether the crystal can be so doped or so heated isn't calculated.", "The remaining notes are on the crystal's structure and ground state.", "The gap in r²SCAN+rVV10 is typically 20 to 30% too narrow, by our tests."], "caution": "Some of these results are doubtful; see the notes after them.", "structure": {"origin_choice": 2, "cell": {"a": 5.504, "b": 12.199, "c": 26.688}, "sites": [["Ce", "8a", 0.125, 0.125, 0.125], ["H", "32h", 0.0535, 0.0042, 0.3045], ["H", "32h", 0.1228, 0.3485, 0.9781], ["S", "16g", 0.125, 0.125, 0.4319], ["O", "32h", 0.0931, 0.3589, 0.7128], ["O", "32h", 0.0999, 0.0274, 0.8511], ["O", "32h", 0.1064, 0.3151, 0.3053]], "relaxed_in": "r²SCAN+rVV10", "starting_structure": "a calculated one from the Materials Project"}, "values": {"net_doping_per_cm3": [1e+18, 1e+19, 1e+20, 1e+21], "seebeck_coefficient_microvolt_per_K": {"300 K": [781, 583, 384, 184], "600 K": [834, 636, 438, 239], "900 K": [775, 669, 474, 276]}, "seebeck_coefficient_with_scattering_by_density_of_states_microvolt_per_K": {"300 K": [766, 567, 369, 173], "600 K": [835, 636, 438, 242], "900 K": [800, 677, 482, 285]}, "seebeck_coefficient_by_axis_microvolt_per_K": {"a": {"300 K": [787, 589, 390, 193], "600 K": [856, 658, 459, 263], "900 K": [805, 692, 497, 299]}, "b": {"300 K": [801, 603, 404, 203], "600 K": [845, 646, 448, 248], "900 K": [732, 676, 484, 286]}, "c": {"300 K": [null, null, null, null], "600 K": [null, null, null, null], "900 K": [null, null, null, null]}}, "conductivity_over_relaxation_time_1e18_per_ohm_m_s": {"300 K": [null, null, null, null], "600 K": [null, null, null, null], "900 K": [null, null, null, null]}, "conductivity_over_relaxation_time_by_axis_1e18_per_ohm_m_s": {"a": {"300 K": [0.0021, 0.021, 0.21, 1.9], "600 K": [0.0014, 0.014, 0.14, 1.3], "900 K": [0.0027, 0.012, 0.12, 1.1]}, "b": {"300 K": [0.0012, 0.012, 0.12, 1.2], "600 K": [0.00083, 0.0083, 0.083, 0.79], "900 K": [0.0015, 0.0067, 0.064, 0.62]}, "c": {"300 K": [null, null, null, null], "600 K": [null, null, null, null], "900 K": [null, null, null, null]}}, "undoped_seebeck_coefficient_microvolt_per_K": {"600 K": 1129, "900 K": 781}, "undoped_seebeck_coefficient_with_scattering_by_density_of_states_microvolt_per_K": {"600 K": 1171, "900 K": 819}, "undoped_seebeck_coefficient_by_axis_microvolt_per_K": {"a": {"600 K": 1166, "900 K": 817}, "b": {"600 K": 1008, "900 K": 701}, "c": {"600 K": null, "900 K": null}}, "undoped_conductivity_over_relaxation_time_1e18_per_ohm_m_s": {"600 K": null, "900 K": null}, "undoped_conductivity_over_relaxation_time_by_axis_1e18_per_ohm_m_s": {"a": {"600 K": 2.4e-05, "900 K": 0.002}, "b": {"600 K": 1.5e-05, "900 K": 0.0012}, "c": {"600 K": null, "900 K": null}}, "undoped_carriers_of_each_sign_per_cm3": {"600 K": 1.7e+16, "900 K": 1.7e+18}, "fermi_level_below_the_valence_band_top_eV": {"300 K": [-0.19, -0.13, -0.07, -0.01], "600 K": [-0.43, -0.31, -0.19, -0.06], "900 K": [-0.61, -0.5, -0.32, -0.14]}, "conductivity_mass_in_electron_masses": {"300 K": [null, null, null, null], "600 K": [null, null, null, null], "900 K": [null, null, null, null]}, "seebeck_mass_in_electron_masses": {"300 K": [9.3, 9.3, 9.2, 8.3], "600 K": [7.0, 7.0, 7.0, 6.7], "900 K": [6.2, 6.2, 6.2, 6.0]}, "highest_power_factor_over_relaxation_time_1e10_W_per_m_K2_s": {"300 K": null, "600 K": null, "900 K": null}, "doping_at_that_power_factor_per_cm3": {"300 K": null, "600 K": null, "900 K": null}, "seebeck_coefficient_at_that_power_factor_microvolt_per_K": {"300 K": null, "600 K": null, "900 K": null}, "gap_of_these_bands_eV": 1.33}, "ground_state": {"method": "r²SCAN+rVV10", "program": "dft", "energy_above_hull_meV_per_atom": 0, "magnetic_order": "none"}, "notes_on_the_results": {"notes": ["Those differ slightly, which adds to the error of any difference between the runs, and can by itself fail a check.", "The undoped crystal's own electrons and holes change the coefficient by 10 μV/K or more up to 10¹⁸ per cm³ at 900 K, and the second set's often at heavier doping and lower temperature too. Those values hang on the gap, and on giving electrons and holes the same relaxation time. r²SCAN usually makes a gap too narrow. HSE06 gives these bands a gap of 2.56 eV.", "The holes are so heavy that they may hop rather than move in bands, which the calculation assumes.", "The bands have a gap of 1.33 eV, against a gap of 1.45 eV without spin–orbit coupling. r²SCAN puts empty f bands too low and filled ones too high, so these results would be unreliable if the narrow f bands of Ce lay near a band edge, which this calculation doesn't tell.", "The sums count the calculated bands' states within 1.2 eV of the band edges, with BoltzTraP2's limit on the Fermi function's argument (fd._FD_XMAX) set to 60. For the second set, our script finds the mean squared velocity at each energy in bins of 0.005 meV, on up to eight randomly shifted k-meshes.", "BoltzTraP2 interpolated the bands from 153 k-points that symmetry leaves distinct, and misses further points near the edges by about 2 meV. The crystal's lattice planes lie up to 13.3 Å apart, so each k-point near a band edge was put on a line of 16 across the zone, at right angles to those planes. As a check, the sums were repeated with lines of half as many, and with a Fourier series that is smoother from one line to the next, each time with other random shifts. That changes the given tables of Seebeck coefficients and conductivities by 5% or less, with a coefficient's size taken as at least 86 μV/K and at most 500. Any that it changes by over 5%, or doesn't give, is null, as is an axis's coefficient wherever its conductivity is. So is any mass or power factor that rests on one, or itself changes by over 10%, or whose best doping isn't settled.", "The undoped values hang on the gap, and the coefficient above all on the assumption that electrons and holes have the same relaxation time. At 600 K they hold only for a perfect crystal, since a real one's defects can outnumber so few carriers. At 300 K so few carriers cross the gap that they aren't given."]}, "run_times": {"this_property": ["r²SCAN single point (46 atoms, 20 k-points): 38 s on 4 vCPUs (AMD EPYC).", "r²SCAN single point (46 atoms, 80 k-points): 21 s on 16 vCPUs (AMD EPYC).", "r²SCAN single point with band energies, 3 runs (46 atoms, 20 k-points): from 13 s (bands at 7 k-points) to 19 s (bands at 42 k-points) on 16 vCPUs (AMD EPYC), summing to 46 s.", "r²SCAN+SOC single point with band energies, 2 runs (46 atoms, 20 k-points): 38 s (bands at 23 k-points) and 68 s (bands at 36 k-points) on 16 vCPUs (Intel Xeon).", "r²SCAN+SOC single point with band energies (46 atoms, 20 k-points, bands at 132 k-points): 20 min on 16 vCPUs (Intel Xeon).", "BoltzTraP2, band interpolation and Boltzmann transport, 3 runs (46 atoms, 30 bands): from 22 s (85 irreducible k-points) to 34 s (153 irreducible k-points) on 4 vCPUs (AMD EPYC), summing to 84 s.", "Together these used 6.3 vCPU-hours."]}}